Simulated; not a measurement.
{"step": "SiH2Cl2* → SiHCl2* + H*", "face": "Ni(111)", "about": "Part of a network of reactions for the thermal atomic layer deposition of Ni on itself. The slab was cut from the crystal at rev-vdW-DF2's lattice (a = 3.497 Å), and is 6.1 Å thick, with its lowest 50% of atoms held. It's a magnet in rev-vdW-DF2, with up to 0.7 μB on an atom, and the learned potentials that proposed its structures take no spin. In rev-vdW-DF2's tests of this slab with Cl, CO and an adatom, a finer k-mesh than the energies' moved an energy of adsorption by up to 0.01 eV (0.8%), a wider cell (where the site was the same) by 0.007 eV (0.4%), and more held layers by 0.01 eV (0.6%), where the percentages are of those energies' mean size. r²SCAN+rVV10 makes the clean slab a stronger magnet than rev-vdW-DF2 does (0.81 μB an atom against 0.65), and can stand apart on it: counted from CH₄ and H₂, it puts a C atom 0.48 eV higher, against at most 0.13 on the pure metals without spin.", "method": "Plane-wave PAW DFT in our DFT code. rev-vdW-DF2 made the structures and vibrations, from starts that learned potentials proposed, and r²SCAN+rVV10, optB88-vdW and RPBE are single points on those structures. optB88-vdW is close kin to rev-vdW-DF2, so their agreement shows little, and RPBE has no dispersion, so it binds large fragments too weakly. A star marks what is adsorbed. Each fragment is alone in its cell on a clean face, where a film that grows is crowded and rough. Energies are electronic, with no zero-point energy unless they say so. The slab is Ni64, with its lowest 32 atoms held, in a cell of 0.85 nm² by 25 Å, with a dipole correction. Its k-mesh is 2×2 shifted for structures and 3×3 shifted for energies, which are extrapolated from a Gaussian smearing of 0.2 eV. Each energy had a search for lower electronic states. rev-vdW-DF2's also tested for a magnet, and the other methods have spin only where it found one. Wavenumbers are with the slab held still, so by the reduced mass the stretch of a bond to one of its atoms is too low, by up to about half where that atom is much the lighter. Reactants and products are each at their lowest found, and apart, from runs that aren't among those timed here. For a metal complex that any cycle doses, a whole silane, H2, O2, O3 and N2O, that is only among the forms in which it lands from the gas. Free molecules and solids were relaxed in rev-vdW-DF2 too, in cells and meshes of their own, and each method has one cutoff for them and the slab. Atoms count as bonded within 1.22 times the sum of their covalent radii plus 0.1 Å, and hollows of different stacking aren't told apart.", "search": "The learned potential PET-MAD began 18 scans and 40 guesses with the bonds half made, and refined the lowest, which it also tried at 24 other places. Another learned potential climbed from 32 copies of the lowest tops. DFT tried 2 of the lowest paths, and a lower one may exist. Moves between sites and conformers are taken to be faster than the step. One calculator jumped between all these structures, which is the likely cause of any warning on its trajectory's energy.", "known_errors": ["Against 15 barriers of small molecules on Ru, Rh, Ir and NiAl, derived from measurements (three are those of functionals that match molecular beams, one of them RPBE), the mean absolute error was 0.41 eV (46% of the mean size) in rev-vdW-DF2, 0.50 (55%) in r²SCAN+rVV10, 0.35 (39%) in optB88-vdW and 0.16 (18%) in RPBE. On average rev-vdW-DF2 put the 7 from the gas 0.56 eV (77%) too low, the 5 splittings on the surface 0.29 eV (31%) too low and the 3 recombinations 0.28 eV (22%) too high. In rev-vdW-DF2, 29 differences between them of over 0.2 eV (0.87 on average) were 58% off, and 86% had the right sign. So rev-vdW-DF2 missed our pass mark (0.2 eV and 25%, with differences under 50% off and 85% right in sign). RPBE met it. Trends between faces are barely tested. No measured case had a halogen, a precursor or a large ligand, or was on Mo or a silicide.", "A random 162 steps were searched again on PET-MAD alone, about three times as hard and from another seed. In rev-vdW-DF2 its top was over 0.1 eV lower (about 14% of a typical barrier) in 24, and that much higher in 11. Only 10 of the lower ones were converged saddles that lead to the products, and those were at most 0.5 eV lower.", "As a test of the program alone, VASP made r²SCAN+rVV10 single points on the same structures for 1099 steps of smaller fragments without spin. Its barriers differed from our DFT code's by a mean 0.004 eV (0.6% of their mean size), and by at most 0.03."], "outcome": "On the lowest proposed path DFT found no saddle, and its start relaxed straight to the products. The top is no stationary point: DFT relaxed it with its reacting coordinates held where PET-MAD's path was highest, and with springs on any other bond within the adsorbate that was about to part. Its distances from the slab were held too, as a first relaxation slid away from that point or was otherwise unsound.", "in_rev-vdW-DF2": {"apart": {"SiHCl2*": "Cl to 1 Ni (×2); Si to 3 Ni", "H*": "H to 3 Ni"}, "along_the_path": {"top": {"eV_against_the_top_on_the_structures_mesh": 0.0, "parting_Si2–H3_Å": 1.47, "bonded": "Cl to 1 Ni (×2)"}, "after": {"eV_against_the_top_on_the_structures_mesh": -1.54, "parting_Si2–H3_Å": 2.82, "bonded": "Cl to 1 Ni (×2); Si to 3 Ni; H to 3 Ni"}}, "at_the_top": {"bonds_to_the_slab_Å": {"Cl1–Ni(s)": [2.64], "Cl5–Ni(s)": [2.57]}, "own_bonds_Å": {"Cl1–Si2": 2.08, "Si2–H3": 1.47, "Si2–H4": 1.48, "Si2–Cl5": 2.08}, "bader_charge_e": -0.01, "bader_charges_e": {"Cl1": -0.74, "Si2": 2.71, "H3": -0.63, "H4": -0.63, "Cl5": -0.73}, "work_function_eV": {"clean": 5.33, "with_it": 4.13}, "d_band_centre_of_the_bonded_atoms_when_clean_eV": -1.46, "moment_of_the_cell_μB": {"clean": 41.45, "with_it": 41.23}, "largest_move_of_a_slab_atom_Å": 0.07, "wavenumbers_cm-1": "11 24 32 40 60 68 186 467 492 543 630 767 905 2205 2258", "structure_Å": "Cl1 0.00 0.00 2.66; Si2 -0.37 1.74 3.74; H3 0.87 2.51 3.86; H4 -1.01 1.38 5.03; Cl5 -1.75 2.83 2.61; Ni(s) -0.29 0.33 0.06; Ni(s) -1.55 2.50 0.06"}}, "notes": ["SiH2Cl2* has no energy, as it relaxed to SiHCl* + Cl* + H*."], "doubts": ["Some of these results are doubtful; see the notes after them."], "notes_on_the_results": {"doubts": ["On PET-MAD the molecule broke as it landed in 99 of 112 tries, so it probably also has a faster way to split than this one."]}, "run_times": ["a search for a fragment's poses with the learned potential PET-MAD (69 atoms): 700 s on 16 vCPUs (AMD EPYC).", "a search for a step's saddles with the learned potential PET-MAD (69 atoms): 1,872 s on 16 vCPUs (Intel Xeon).", "rev-vdW-DF2 search for a saddle and its ends in our DFT code, with the learned potential PET-MAD choosing the steps, 2 runs (69 atoms): 2,730 to 3,169 s each on 16 vCPUs (Intel Xeon).", "rev-vdW-DF2 relaxation of a slab in our DFT code (64 atoms): 78 s on 16 vCPUs (AMD EPYC).", "rev-vdW-DF2 single point on a slab in our DFT code, with a search for lower electronic states, 3 runs (64 to 69 atoms): 123 to 498 s each on 16 vCPUs (AMD EPYC, Intel Xeon).", "r²SCAN+rVV10 single point on a slab in our DFT code, with a search for lower electronic states, 2 runs (64 to 69 atoms): 859 to 1,369 s each on 16 vCPUs (AMD EPYC, Intel Xeon).", "optB88-vdW single point on a slab in our DFT code, with a search for lower electronic states, 2 runs (64 to 69 atoms): 246 to 463 s each on 16 vCPUs (Intel Xeon).", "RPBE single point on a slab in our DFT code, with a search for lower electronic states, 2 runs (64 to 69 atoms): 124 to 187 s each on 16 vCPUs (AMD EPYC, Intel Xeon).", "searches for saddles and their ends with a learned potential, and not DFT (69 atoms): 6 s on one shared H100.", "rev-vdW-DF2 relaxation of a held top in our DFT code, with the learned potential PET-MAD choosing the steps, 2 runs (69 atoms): 156 to 236 s each on 16 vCPUs (AMD EPYC, Intel Xeon).", "rev-vdW-DF2 force constants of an adsorbate by finite differences in our DFT code (69 atoms): 414 s on 16 vCPUs (AMD EPYC)."]}